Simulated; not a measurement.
{"formula": "InPS4", "space_group": "I-4", "property": "vacancy", "of": {"defect": "S vacancy", "charge": 0}, "method": {"name": "r²SCAN supercell, relaxed in a fixed cell", "program": "dft", "known_error": "In 25 pure metals the vacancy's energy was 0.3 eV from the measured one on average and up to 1.1 eV off, and five vacancies other than O's in compounds with a gap were 0.2 to 1.1 eV too low; no alloy or metallic compound was checked, and of magnetic compounds only two oxides, whose O vacancies were 0.3 and 0.9 eV too high."}, "notes": ["It is in a supercell of 60 atoms that repeats every 10.7 Å.", "In the compound the chemical potential of S is at most its element's, and wherever it is lower, the vacancy costs less by as much.", "Only the neutral defect was calculated, though in a crystal with a gap a charged one may cost less.", "The remaining notes are on the crystal's structure and ground state.", "The gap in r²SCAN is typically 20 to 30% too narrow, by our tests."], "caution": "The crystal's structure or ground state is in some doubt; see the notes after the results.", "structure": {"cell": {"a": 5.757, "c": 9.043}, "sites": [["In", "2a", 0, 0, 0], ["P", "2c", 0, 0.5, 0.25], ["S", "8g", 0.1953, 0.2688, 0.3693]], "relaxed_in": "r²SCAN", "starting_structure": "a measured one from the Crystallography Open Database"}, "values": {"formation_energy_with_its_atom_put_in_its_element_eV": 1.47, "the_same_with_no_atom_moved_eV": 2.12, "element_as": "orthorhombic S₈ (space group Fddd)", "change_of_net_moment_muB": 0.0}, "ground_state": {"method": "r²SCAN", "program": "dft", "energy_above_hull_meV_per_atom": 0, "magnetic_order": "none"}, "notes_on_the_results": {"notes": ["Relaxing moves the nearest atom, P, by 0.24 Å inwards. The distances that shorten by 0.4 Å or more, to under 3.6 Å, are 1 In–P from 3.66 to 2.74 Å and 1 S–S from 3.95 to 3.54 Å. One further S atom moves by 0.7 Å.", "The crystal's gap in r²SCAN is 2.87 eV, and the vacancy leaves 2.0 empty states in it, about 2.4 eV above the valence band. Its filled levels lie in the valence band or near it, so any electrons that it frees lie that low, which doesn't rule out a deep donor.", "A learned potential (PET-OMat) gave DFT its first guess, and found no other low minimum by pushing the atoms around this vacancy. From the undistorted crystal, DFT reached the same energy.", "The remaining notes are on the crystal's structure and ground state.", "Learned potentials relaxed some other structures of this formula and put them higher, and DFT didn't calculate them, so one may still be lower."]}, "run_times": {"this_property": ["The learned potential PET-OMat, relaxations of a supercell with a vacancy (59 atoms, 1 defect position): 42 s on 16 vCPUs (Intel Xeon).", "r²SCAN relaxation in a fixed cell, 3 runs (4 k-points): from 17 s (60 atoms, 6 steps) to 29 s (59 atoms, 10 steps) on 16 vCPUs (AMD EPYC), summing to 66 s.", "r²SCAN single point, 6 runs (59 atoms): from 11 s (4 k-points) to 25 s (4 k-points, spin-polarised) on 16 vCPUs (AMD EPYC), summing to 1.9 min.", "r²SCAN single point, 2 runs (6 atoms): 6 s (40 k-points) and 10 s (120 k-points) on 4 vCPUs (AMD EPYC).", "Together these used 61 vCPU-minutes.", "Its runs, timed or not, include those on the perfect crystal, but not any shared ones behind its element's energy."]}}